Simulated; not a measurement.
{"formula": "Sr4MoO6", "space_group": "C2/c", "property": "surface energy and band edges", "of": {"face": "(1 1 0)", "terminations": ["O, with 2 Sr at 0.23 Å, O at 0.44 Å, Sr at 1.18 Å and O at 1.45 Å beneath it as cut", "Sr, with O at 0.23 Å and O at 0.40 Å beneath it as cut"]}, "method": {"name": "r²SCAN+U (U = 2.7 eV on Mo) on a slab", "program": "dft"}, "notes": ["The cut breaks 24.8 Sr–O (2.46 to 2.88 Å) and 2.1 Mo–O (2.05 Å) bonds per nm², for the two new faces together.", "The slab's two sides differ, so its energy and stress are their means, and any pair of numbers is in the order of the terminations.", "In the slab's middle, the orbitals that have a U started from the crystal's own filling. Near its faces they went on from a thinner slab's, which had started from that too. The free atoms were slightly shaken. The outer ions' other fillings weren't searched, and one may lie lower.", "The slab is bare and stoichiometric. A learned potential (PET-OMat) chose its cut and starting positions, from which r²SCAN+U relaxed it, with its middle held.", "The remaining notes are on the crystal's structure and ground state.", "The gap in r²SCAN+U may be too narrow, but a U on Mo or W can also open a gap in a crystal that is really a metal.", "r²SCAN+U can choose the wrong magnetic order, or give one to a crystal that really has none.", "With a U, an order of the d orbitals can distort a crystal far more than it really does."], "caution": "Some of these results are doubtful; see the notes after them.", "structure": {"cell": {"a": 9.763, "b": 9.765, "c": 7.01, "beta": 90.74}, "sites": [["Sr", "4e", 0, 0.1109, 0.25], ["Sr", "4e", 0, 0.745, 0.25], ["Sr", "8f", 0.1823, 0.4289, 0.3886], ["Mo", "4c", 0.25, 0.25, 0], ["O", "8f", 0.0735, 0.3547, 0.0588], ["O", "8f", 0.135, 0.0826, 0.9301], ["O", "8f", 0.2415, 0.3184, 0.7127]], "relaxed_in": "r²SCAN+U (U = 2.7 eV on Mo)", "starting_structure": "a calculated one from the Alexandria database", "slab": {"atoms": 132, "thickness_A": 20.7, "surface_cell": {"a": 7.01, "b": 13.81, "gamma": 90.5}}}, "values": {"mean_surface_energy_J_per_m2": null, "ionisation_energy_eV": null, "electron_affinity_eV": null}, "ground_state": {"method": "r²SCAN+U", "program": "dft", "energy_above_hull_meV_per_atom": 27, "magnetic_order": "antiferromagnetic"}, "notes_on_the_results": {"notes": ["The slab, or the cell that it's set against, may not have kept the crystal's state of spins and orbitals. So its figures are unreliable, and none is given as a value.", "The remaining notes are on the crystal's structure and ground state.", "The crystal's relaxation began in space group R-3c with 22 atoms in the primitive cell, and didn't keep that symmetry."], "on_the_method": {"known_error": "None applies, since it gives no value."}}, "run_times": {"this_property": ["The learned potential PET-OMat, first guess at the structure, which DFT may not use (44 atoms): 8 s on 4 vCPUs (AMD EPYC).", "The learned potential PET-OMat, screening and relaxations of candidate slabs, 6 runs: from 10 s (at most 96 atoms) to 8.6 min (at most 200 atoms, 9 faces) on 16 vCPUs (AMD EPYC), summing to 20 min.", "r²SCAN+U relaxation in a fixed cell, 9 runs (spin-polarised): from 99 s (44 atoms, 24 k-points, 6 steps) to 19 min (132 atoms, 4 k-points, cell with vacuum, 9 steps) on 16 vCPUs (AMD EPYC), summing to 68 min.", "r²SCAN+U relaxation in a fixed cell (220 atoms, 4 k-points, spin-polarised, cell with vacuum, 6 steps): 9.5 min on 32 vCPUs (AMD EPYC).", "r²SCAN+U single point, 16 runs (spin-polarised): from 14 s (44 atoms, 36 k-points) to 18 min (132 atoms, 9 k-points, cell with vacuum) on 16 vCPUs (AMD EPYC), summing to 65 min.", "r²SCAN+U single point with band energies, 4 runs (spin-polarised): from 9 s (44 atoms, 12 k-points, bands at 1 k-point) to 22 min (220 atoms, 4 k-points, bands at 14 k-points, cell with vacuum) on 16 vCPUs (AMD EPYC), summing to 43 min.", "HSE06 single point with band energies, 2 runs (44 atoms, 12 k-points, bands at 2 k-points, spin-polarised): 74 to 78 s each on 32 vCPUs (AMD EPYC).", "PBEsol+U single point, 2 runs (44 atoms, 4 k-points, spin-polarised): 26 s each on 4 vCPUs (AMD EPYC).", "PBEsol+U search for the lowest filling of the orbitals (44 atoms, 4 k-points, spin-polarised, light settings): 5.9 min on 4 vCPUs (AMD EPYC).", "HSE06 single point (132 atoms, 2 k-points, spin-polarised, cell with vacuum): 3.4 h on 32 vCPUs (Intel Xeon).", "HSE06 single point, unfinished (88 atoms, 4 k-points, spin-polarised, cell with vacuum): 20 h on 32 vCPUs (AMD EPYC).", "Together these used 807 vCPU-hours.", "These runs were for 5 cuts of its faces together."]}}